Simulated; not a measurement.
{"formula": "BiRuSbO6", "space_group": "P-31c", "property": "surface energy and band edges", "of": {"face": "(1 0 -1 0)", "termination": "Sb (out of RuSb), with half a plane of O at 0.16 Å, half a plane of O at 1.37 Å, Ru (out of RuSb) at 1.52 Å and Bi2O4 at 3.05 Å beneath it as cut"}, "method": {"name": "r²SCAN on a slab, with HSE06 for the band edges that are marked so", "program": "dft", "known_error": "Magnets with a gap are untested, and on ten faces of other crystals ionisation energies were on average 0.8 eV too low in r²SCAN and 0.4 eV off in HSE06, and up to 1.7 and 1.1 too low."}, "notes": ["The slab was started in the crystal's magnetic order, and no other was tried at the face.", "The moments are sizes, for each element's outermost atoms, however deep those lie. Each is within a sphere whose radius is about 0.4 of its atom's shortest bond, so a change in that bond at the face changes the value by that alone.", "The cut isn't flat, but goes round some atoms.", "The cut breaks 7.7 Bi–O (2.39 Å) and 7.7 Sb–O (2.00 Å) bonds per nm², for the two new faces together.", "The slab's atoms weren't shaken in DFT, so any distortion that orders the orbitals at the face may have been missed. In our tests with a U on six faces whose ions have a choice of orbitals, shaking lowered two surface energies, by 12 and 23%.", "The slab is bare and stoichiometric. A learned potential (PET-OMat) chose its cut and starting positions, from which r²SCAN relaxed it, with its middle held. A reconstruction may have been missed.", "The remaining notes are on the crystal's structure and ground state.", "The ground state's two gaps alone don't show whether spin–orbit coupling has inverted the bands.", "With spin–orbit coupling a gap in r²SCAN is usually too narrow, unless the bands are inverted, so it needn't be nearer the real one than the gap without.", "The magnetic orders were compared without spin–orbit coupling, which is strong on Ru, and can change which is lowest.", "r²SCAN can choose the wrong magnetic order, or give one to a crystal that really has none."], "caution": "Some of these results are doubtful; see the notes after them.", "values": {"surface_energy_J_per_m2": 0.81, "ionisation_energy_eV": 5.25, "electron_affinity_eV": 4.99, "ionisation_energy_hse06_eV": 6.3, "electron_affinity_hse06_eV": 4.54, "gap_at_face_eV": 0.25, "tensile_surface_stress_averaged_over_directions_N_per_m": 1.0, "outer_atoms_move_out_from_slab_middle_A": {"Sb": 0.01}, "moment_within_spheres_of_topmost_atoms_μB": {"Ru": 1.36}, "their_moment_within_spheres_in_the_crystal_μB": {"Ru": 1.13}}, "structure": {"cell": {"a": 5.279, "c": 9.874}, "sites": [["Bi", "2b", 0, 0, 0], ["Ru", "2c", "1/3", "2/3", 0.25], ["Sb", "2d", "2/3", "1/3", 0.25], ["O", "12i", 0.0002, 0.3682, 0.1401]], "relaxed_in": "r²SCAN", "starting_structure": "a calculated one from the Alexandria database", "slab": {"atoms": 90, "thickness_A": 22.9, "surface_cell": {"a": 5.28, "b": 9.87, "gamma": 90.0}}}, "ground_state": {"method": "r²SCAN", "program": "dft", "energy_above_hull_meV_per_atom": 69, "magnetic_order": "antiferromagnetic"}, "notes_on_the_results": {"notes": ["The values leave out spin–orbit coupling, which takes the crystal's gap from 0.25 to 0.14 eV, and can move both band edges. If it inverts the bands, the real face may have states that cross the gap.", "Another cut of this face gives 0.97 J/m².", "The remaining notes are on the crystal's structure and ground state.", "Without a U, the gap in r²SCAN of a compound with moments on an open d shell can be several times too narrow."]}, "run_times": {"this_property": ["The learned potential PET-OMat, first guess at the structure, which DFT may not use (18 atoms): 9 s on 4 vCPUs (Intel Xeon).", "The learned potential PET-OMat, screening and relaxations of candidate slabs, 4 runs: from 88 s (at most 96 atoms, 1 face) to 6.6 min (at most 96 atoms, 12 faces) on 16 vCPUs, summing to 12 min.", "r²SCAN relaxation in a fixed cell, 9 runs (spin-polarised, cell with vacuum): from 2.1 min (54 atoms, 15 k-points, 9 steps) to 17 min (108 atoms, 10 k-points, 8 steps) on 16 vCPUs, summing to 75 min.", "r²SCAN single point, 15 runs (spin-polarised): from 26 s (54 atoms, 8 k-points, cell with vacuum) to 16 min (90 atoms, 66 k-points, cell with vacuum) on 16 vCPUs, summing to 58 min.", "r²SCAN single point (18 atoms, 144 k-points, spin-polarised): 2.2 min on 4 vCPUs (Intel Xeon).", "r²SCAN single point with band energies, 4 runs (bands at 22 k-points, spin-polarised, cell with vacuum): from 6.2 min (90 atoms, 18 k-points) to 30 min (90 atoms, 66 k-points) on 16 vCPUs, summing to 64 min.", "r²SCAN single point with band energies, 2 runs (18 atoms, bands at 1 k-point, spin-polarised): 29 s (48 k-points) and 36 s (75 k-points) on 4 vCPUs (Intel Xeon).", "HSE06 single point with band energies, 2 runs (18 atoms, 48 k-points, spin-polarised): 44 s (bands at 1 k-point) and 1.8 min (bands at 3 k-points) on 16 vCPUs.", "HSE06 single point, 4 runs (spin-polarised, cell with vacuum): from 5.7 min (54 atoms, 8 k-points) to 21 min (54 atoms, 12 k-points) on 16 vCPUs, summing to 51 min.", "Together these used 70 vCPU-hours.", "These runs were for 4 cuts of its faces together."]}}